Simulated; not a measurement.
{"material": "amorphous Hf₂Si₂O₅N₂", "defect": "Zr in place of Hf", "method": "These results are calculated by density functional theory, in the hybrid HSE06 unless a key names another functional. The film is modelled by 6 periodic cells, with no surface, which were chosen from 12 for a low energy, a wide gap and few dangling bonds. First the learned potential PET-MAD-S 1.6 quenched them from the melt at about 70 K/ps, with springs to keep hot anions from pairing. r²SCAN then aged each by keeping whichever of over 100 local disturbances lowered it, and r²SCAN+rVV10 relaxed it to zero stress. Plain r²SCAN then relaxed its atoms once more. Each site is a random Hf atom of a cell. The film only relaxes about the defect, and isn't melted or annealed with it, so an impurity that was there during growth may be bonded otherwise. Our plane-wave PAW DFT code relaxed each charge at fixed volume and spin, first in r²SCAN (500 eV) from distorted starts and from the neighbouring charges' structures, and then in HSE06 (450 eV) from the best of those, at Γ. Spin–orbit coupling and zero-point motion are left out. Charged cells have Kumagai and Oba's correction, and vertical levels that of Gake et al., both in our own code, with the film's dielectric constants from perturbation theory in r²SCAN, at Γ in one to three of its cells.", "known_error": "In our tests, mostly on vacancies, H and main-group guests in oxides and nitrides, a site's thermodynamic level in HSE06 moved by 0.05 eV in VASP at the same structures (root mean square), by 0.2 in a cell four times as large, and by 0.2 with 60% more starts, which moved a mean of six sites by 0.1. Most hardly moved, and a few by 1 eV or more. Those starts moved HSE06's vertical levels by 0.4 eV, and formation energies in both HSE06 and r²SCAN by 0.2, apart from two sites in Si₃N₄. Where we compared them, HSE06's gaps of such cells lay from about 1.5 eV under measured ones (SiO₂ and AlN) to about 1 over (Nb₂O₅), so whether a level near an edge is in a real film's gap isn't settled.", "check_against_measurements": "We found no measured level of an identified defect in an amorphous nitride. In HSE06, eleven vertical levels in amorphous oxides were 0.9 eV from measured absorption, photoemission and detrapping energies (root mean square), which misses our bar of 0.6, though an absorption also has the attraction that these leave out. The error in a change was 1.2 eV, against 2.1 for predicting none. HSE06's thermodynamic levels in two silicate glasses failed against redox potentials in melts: under 80% of pairs were in order, and changes were worse than predicting none. A melt compensates each charge and these cells don't, and the errors follow the defect's charge, by about 1 eV for each unit.", "definitions": "A level is the Fermi level at which two relaxed charges are equal in energy, whatever barrier lies between them. A vertical level keeps the atoms of its first charge, and has no attraction between electron and hole. Each method's edges are its own highest filled and lowest empty levels of the same cell with nothing added. They can be tail states, and they and the film's own traps can lie on the miscoordinated atoms that a fast quench leaves. U is the level at which a charge gains an electron less that at which it loses one. It is given only at sites where every carrier is on or beside the defect, and the spin on the Zr changes in both steps with no bond between anions made or broken, so its mean needn't be the difference of the mean levels. A carrier counts as spread if under about half of it lies in a sphere of 15 atoms' volume. So small a cell can't hold a shallow, hydrogen-like state. A state with no unpaired electron is spin-restricted. Each method has its own state of each charge, which is the lowest that it found, except that one with a spread carrier has to be 0.7 eV lower to count, and one with a carrier trapped elsewhere 0.5 eV. Charges that weren't tried can be lower, as the film itself can trap further carriers. A bond is any contact within 0.45 Å of the covalent radii's sum that no third atom bridges at over 80°. Formation energies have the Fermi level at the method's own valence edge, and exchange atoms with ω-Zr and hcp Hf. They leave out what the glass itself gained, where undoing the defect shows a gain. If the Zr held all the change, its formal valence would be the charge plus 4. An atom's spin or share is that in its Voronoi cell.", "charges_tried": ["+1", "0", "−1"], "site": "3 of 6", "place_angstrom": [9.34, 8.34, 8.86], "bonds_of_the_Hf_that_was_there_in_r2scan": "O at 1.91, O at 2.13, N at 2.14, O at 2.19, O at 2.21, N at 2.34 Å", "the_host_cells_atoms_by_number_of_bonds_in_r2scan": {"Hf": {"5": 3, "6": 10, "7": 6, "8": 1}, "N": {"3": 8, "4": 12}, "O": {"2": 19, "3": 29, "4": 2}, "Si": {"4": 20}}, "structure_before_relaxing_made_from_the_r2scan_host": {"lattice_angstrom": [[11.173, -0.176, -0.069], [-0.179, 10.905, -0.076], [-0.07, -0.076, 11.481]], "positions_angstrom": {"Hf1": [9.82, 8.28, 0.69], "Hf2": [6.39, 10.63, 3.7], "Hf3": [3.21, 0.43, 2.74], "Hf4": [1.34, 8.07, 3.59], "Hf5": [1.79, 8.19, 10.33], "Hf6": [5.56, 7.29, 6.98], "Hf7": [5.02, 3.92, 2.46], "Hf8": [0.6, 6.17, 7.95], "Hf9": [10.5, 5.46, 2.31], "Hf10": [8.42, 5.91, 7.16], "Hf11": [3.77, 10.14, 5.66], "Hf12": [1.84, 3.45, 2.27], "Hf13": [0.58, 10.73, 4.97], "Hf14": [7.4, 6.37, 3.82], "Hf15": [4.96, 10.08, 8.61], "Hf16": [9.96, 3.58, 8.81], "Hf17": [3.8, 6.68, 1.12], "Hf18": [6.39, 7.44, 10.22], "Hf19": [0.14, 4.32, 5.33], "N20": [3.0, 10.17, 9.88], "N21": [1.26, 10.11, 2.89], "N22": [10.41, 0.23, 6.31], "N23": [4.33, 10.01, 3.67], "N24": [6.77, 5.69, 5.77], "N25": [5.77, 7.52, 0.62], "N26": [3.21, 7.57, 2.92], "N27": [-0.15, 3.75, 3.24], "N28": [8.05, 8.77, 10.76], "N29": [10.16, 4.67, 6.95], "N30": [0.41, 4.94, 9.56], "N31": [5.6, 9.84, 10.6], "N32": [5.9, 3.23, 7.0], "N33": [0.13, 6.4, 4.53], "N34": [2.65, 0.86, 4.87], "N35": [6.21, 8.26, 3.45], "N36": [6.58, 3.26, 1.05], "N37": [10.32, 7.41, 7.2], "N38": [2.17, 6.42, 11.23], "N39": [5.38, 3.5, 9.83], "O40": [4.33, 7.89, 5.35], "O41": [5.39, 3.59, 4.41], "O42": [4.85, 5.0, 0.46], "O43": [5.8, 5.7, 2.91], "O44": [6.05, 0.85, 8.27], "O45": [3.55, 0.02, 7.58], "O46": [10.53, 1.79, 8.65], "O47": [4.35, 5.33, 6.32], "O48": [3.27, 4.53, 8.61], "O49": [7.12, 5.39, 10.91], "O50": [9.33, 2.32, 4.76], "O51": [8.28, 7.71, 2.04], "O52": [7.72, 0.86, 0.13], "O53": [3.26, 2.95, 6.56], "O54": [5.73, 0.74, 5.55], "O55": [3.17, 4.92, 2.18], "O56": [9.19, 3.77, 10.67], "O57": [1.89, 7.54, 8.53], "O58": [3.61, 2.39, 2.49], "O59": [2.57, 3.73, 10.94], "O60": [8.31, -0.14, 4.65], "O61": [9.6, 10.22, 8.66], "O62": [3.36, 8.66, 0.29], "O63": [2.17, 3.65, 4.31], "O64": [8.97, 2.17, 2.0], "O65": [6.62, 1.28, 2.65], "O66": [8.96, 6.23, 9.4], "O67": [0.69, 4.64, 0.92], "O68": [8.75, 5.17, 3.04], "O69": [10.76, 0.79, 3.36], "O70": [9.62, 6.13, 0.47], "O71": [10.89, 8.16, 10.39], "O72": [1.35, 1.44, 1.63], "O73": [0.79, 2.49, 5.97], "O74": [1.96, 9.22, 5.37], "O75": [1.73, 5.15, 6.59], "O76": [4.94, 7.91, 8.85], "O77": [6.12, 5.7, 8.39], "O78": [7.99, 1.48, 6.75], "O79": [5.44, 9.36, 6.83], "O80": [8.77, 7.02, 5.28], "O81": [7.54, 7.78, 7.85], "O82": [10.33, 10.18, 1.06], "O83": [6.92, 9.84, 1.54], "O84": [10.72, 8.76, 4.64], "O85": [3.07, 1.92, 9.27], "O86": [7.95, 4.03, 8.35], "O87": [1.12, 0.15, 8.35], "O88": [0.06, 7.61, 2.02], "O89": [4.17, 0.23, 1.01], "Si90": [2.61, 0.43, 8.86], "Si91": [5.66, 4.38, 5.75], "Si92": [6.31, 4.06, 8.46], "Si93": [2.3, 2.42, 5.38], "Si94": [6.02, 4.16, 11.29], "Si95": [10.72, 0.36, 7.96], "Si96": [0.38, 0.22, 2.14], "Si97": [9.03, 0.92, 5.64], "Si98": [1.39, 4.95, 10.96], "Si99": [10.34, 7.39, 5.42], "Si100": [8.78, 5.3, 10.76], "Si101": [3.14, 4.48, 7.02], "Si102": [9.96, 2.28, 3.25], "Si103": [7.15, 10.2, -0.09], "Si104": [4.07, 10.05, -0.21], "Si105": [6.72, 8.21, 1.81], "Si106": [4.5, 8.25, 3.76], "Si107": [7.47, 1.9, 1.4], "Si108": [3.61, 3.38, 9.73], "Si109": [6.37, 1.56, 6.84], "Zr110": [9.34, 8.34, 8.86]}}, "gap_in_hse06_ev": 4.3, "gap_in_r2scan_ev": 3.34, "levels": [{"charges": "+1/0", "above_valence_edge_in_hse06_ev": 0.92, "below_conduction_edge_in_hse06_ev": 3.39, "above_valence_edge_in_r2scan_ev": 0.35, "notes_on_hse06": ["Here a carrier lies mainly on the film's atoms beyond the defect's first neighbours at charge +1, in a trap that the film has anyway or that the defect made."]}, {"charges": "0/−1", "above_valence_edge_in_hse06_ev": 3.69, "below_conduction_edge_in_hse06_ev": 0.62, "above_valence_edge_in_r2scan_ev": 3.01}], "vertical_levels": [{"from_charge": "0", "to_charge": "−1", "above_valence_edge_in_hse06_ev": 4.48, "below_conduction_edge_in_hse06_ev": -0.17, "notes_on_hse06": ["Here it lies within the conduction band."]}, {"from_charge": "−1", "to_charge": "0", "above_valence_edge_in_hse06_ev": 2.71, "below_conduction_edge_in_hse06_ev": 1.6}], "states_in_hse06": [{"charge": "+1", "unpaired_electrons": 1, "carriers": "some trapped elsewhere in the film", "lowest_of_the_charges_tried_at_fermi_levels": "below 0.92 eV", "formation_energy_in_r2scan_ev": -0.16, "correction_included_in_hse06_ev": 0.05, "bonds_of_the_added_Zr": "O at 1.89, N at 2.15, O at 2.17, O at 2.19, O at 2.27, N at 2.31 Å", "atoms_with_most_spin": [{"atom": "N25", "spin": 0.82, "from_the_added_atom_angstrom": 4.9, "bonds": "Si at 1.74, Hf at 2.22, Hf at 2.30 Å"}], "unpaired_electrons_tried_in_either_method": [1], "starts": {"HSE06": 3, "r²SCAN": 8}, "largest_force_ev_per_angstrom": 0.028, "relaxed_positions_of_atoms_that_moved_over_0.15_angstrom": {"Hf18": [6.56, 7.37, 9.98], "O66": [8.81, 6.32, 9.47]}}, {"charge": "0", "unpaired_electrons": 0, "lowest_of_the_charges_tried_at_fermi_levels": "above 0.92 eV and below 3.69 eV", "formation_energy_in_r2scan_ev": 0.18, "bonds_of_the_added_Zr": "O at 1.90, N at 2.14, O at 2.14, O at 2.21, O at 2.22, N at 2.37 Å", "unpaired_electrons_tried_in_either_method": [0], "starts": {"HSE06": 1, "r²SCAN": 8}, "largest_force_ev_per_angstrom": 0.026}, {"charge": "−1", "unpaired_electrons": 1, "carriers": "on or beside the defect", "lowest_of_the_charges_tried_at_fermi_levels": "above 3.69 eV", "formation_energy_in_r2scan_ev": 3.2, "correction_included_in_hse06_ev": 0.21, "bonds_of_the_added_Zr": "O at 1.92, O at 2.19, O at 2.26, N at 2.28, O at 2.32, N at 2.39 Å", "atoms_with_most_spin": [{"atom": "Zr110", "spin": 0.49}], "unpaired_electrons_tried_in_either_method": [1], "starts": {"HSE06": 1, "r²SCAN": 7}, "largest_force_ev_per_angstrom": 0.033, "relaxed_positions_of_atoms_that_moved_over_0.15_angstrom": {"O81": [7.51, 7.73, 7.63]}}]}